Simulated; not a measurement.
{"material": "amorphous Ge₄₇In₁₉Se₃₄", "nominal_atomic_percent": {"Ge": 47.0, "In": 19.0, "Se": 34.0}, "how_its_cells_were_made": "A learned potential (a NEP) cooled 6 melts of about 100 atoms (starting temperature 1200 K) at 0.7 K/ps, under 0.3 GPa, and another, PET-MAD, annealed them. VASP, in r²SCAN+rVV10 without spin, then relaxed each glass's atoms and volume at 0 K. The melts were cooled under a load, which was chosen to bring six trial glasses near their measured densities. So fast a quench leaves more disorder than a real glass has, and the composition may really crystallise or unmix.", "cell": "Number 6 of 6. One cell's values scatter about the glass's.", "atoms_in_the_cell": {"Ge": 48, "In": 20, "Se": 35}, "structure": {"method": "A learned potential's quench, last relaxed in r²SCAN+rVV10 by our DFT code.", "cubic_cell_side_angstrom": 13.779, "positions_angstrom": {"Ge": [[6.74, 6.5, 9.43], [0.32, 11.64, 3.57], [7.22, 2.96, 10.05], [13.27, 3.73, 1.76], [3.12, 13.14, 1.58], [2.21, 10.92, 2.02], [5.93, 7.85, 13.11], [7.39, 5.76, 13.08], [2.18, 9.91, 13.49], [6.71, 12.66, 3.33], [3.9, 3.92, 9.37], [10.85, 3.04, 4.98], [3.51, 11.53, 12.19], [11.66, 4.69, 3.36], [6.62, 9.24, 1.25], [13.72, 5.71, 0.28], [4.84, 12.85, 13.68], [4.47, 13.67, 3.57], [1.83, 0.83, 0.09], [12.61, 5.08, 11.99], [11.65, 0.66, 5.15], [13.21, 12.42, 11.92], [12.62, 7.82, 0.91], [3.45, 4.04, 1.68], [12.73, 13.72, 2.98], [13.46, 8.01, 3.18], [5.82, 8.87, 3.53], [3.31, 2.7, 13.31], [12.47, 9.91, 4.3], [9.4, 13.3, 5.93], [6.6, 11.68, 1.05], [13.65, 6.78, 10.55], [2.3, 6.11, 0.9], [10.25, 7.4, 0.53], [1.59, 11.73, 5.76], [2.1, 7.4, 3.07], [4.42, 10.31, 10.28], [5.49, 10.49, 6.55], [5.39, 1.33, 12.85], [13.39, 1.37, 0.95], [9.77, 5.47, 2.03], [3.43, 9.41, 3.55], [7.1, 10.71, 4.65], [2.33, 7.38, 10.83], [3.35, 7.7, 13.16], [3.12, 9.8, 5.96], [6.26, 8.63, 10.79], [1.76, 13.17, 11.79]], "In": [[7.46, 4.92, 3.23], [8.47, 0.66, 2.47], [1.83, 7.65, 6.97], [8.02, 2.97, 7.41], [9.91, 4.88, 12.21], [7.76, 2.05, 0.17], [0.69, 3.99, 5.52], [10.07, 8.39, 11.76], [9.18, 9.13, 8.24], [6.84, 6.92, 5.06], [11.31, 7.49, 7.17], [0.28, 12.56, 7.96], [4.81, 3.06, 5.7], [13.26, 2.72, 10.99], [9.3, 13.14, 10.59], [13.27, 9.88, 13.1], [10.45, 11.0, 0.17], [11.85, 2.13, 8.58], [9.73, 9.9, 4.69], [4.12, 0.53, 8.18]], "Se": [[13.56, 6.12, 8.23], [2.73, 5.99, 4.97], [10.6, 12.67, 2.45], [12.14, 0.79, 12.66], [10.54, 4.16, 7.14], [2.16, 3.66, 11.32], [1.48, 2.95, 2.95], [5.39, 11.82, 8.63], [1.84, 0.37, 9.59], [5.05, 2.21, 3.29], [6.29, 4.35, 0.91], [6.17, 4.92, 6.88], [12.81, 6.25, 4.75], [10.27, 3.48, 0.74], [6.63, 8.51, 7.38], [2.18, 9.55, 9.67], [13.27, 9.34, 6.54], [8.28, 12.39, 13.28], [9.04, 9.16, 1.76], [2.75, 2.92, 7.33], [12.52, 8.94, 10.63], [9.31, 6.44, 10.02], [13.43, 1.13, 6.7], [3.54, 6.42, 8.95], [6.0, 4.74, 11.28], [6.23, 1.03, 6.7], [12.17, 12.28, 9.77], [10.35, 11.26, 7.03], [8.26, 10.08, 10.61], [9.52, 7.25, 5.03], [9.07, 2.39, 11.46], [3.02, 13.69, 5.52], [5.85, 0.97, 10.48], [8.52, 2.64, 4.4], [9.56, 0.8, 8.07]]}}, "density": {"method": "The volume that VASP's r²SCAN+rVV10 gave after the learned potential's quench.", "known_error": "It was about 4% under the measured density in 32 chalcogenide glasses and films.", "g_per_cm3": 5.43}, "thermal_conductivity": {"method": "Calculated by the harmonic theory of Allen and Feldman, in r²SCAN+rVV10 without spin, by our plane-wave PAW DFT code. That relaxed the cell's atoms again at its volume, to 0.003 eV/Å, and found its force constants by perturbation theory, at 300 eV and Γ. They were interpolated to 4×4×4 wavevectors. The long-ranged forces of the Born charges are left out in this cell, where the filled and empty levels at that k-point, which may be a defect's, lie within 0.5 eV, and the levels there are smeared by 0.05 eV. A mode's diffusivity sums its couplings to the others by the heat flux, and we gave that sum's delta function a Gaussian's standard deviation of 0.43 meV, which is four spacings of the lower half of the modes. The modes have Bose–Einstein statistics, and the structure is frozen at every temperature. Anharmonicity, the long free paths of sound waves, any electrons' heat and a film's interfaces are left out.", "known_error": "It usually reads low, and it failed its check on changes. For about 35 chalcogenide glasses and films at room temperature, it gave a median of about 0.75 of the measured value, and 0.6 to 1.15 for eight in ten. Most bulk selenides read about 0.7, as did Ge₂Sb₂Te₅, the best-measured film, while one laboratory's films and two Te-rich glasses mostly read high. It followed the changes among bulk Ge–Ga–Se glasses, but among like tellurides it did worse than assuming none. Other temperatures are unchecked, and many such glasses soften or crystallise below 600 K.", "cautions": ["Some of these results are doubtful; see the notes after them."], "at_300_k_w_per_m_k": 0.261, "along_x_y_and_z_at_300_k_w_per_m_k": [0.259, 0.258, 0.265], "by_temperature_w_per_m_k": {"100 K": 0.225, "150 K": 0.245, "200 K": 0.254, "250 K": 0.258, "300 K": 0.261, "400 K": 0.263, "500 K": 0.264, "600 K": 0.265}, "notes_on_the_results": {"cautions": ["In this cell, some interpolated modes away from Γ are imaginary, and are left out."]}}, "run_times": ["r²SCAN+rVV10 relaxation, perturbation theory and Allen–Feldman sums in our DFT code (103 atoms): 929 s on 16 vCPUs (AMD EPYC)."]}